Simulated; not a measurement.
{"formula": "HfNb2In", "space_group": "Imm2", "property": "plasma frequency and Fermi velocity", "method": {"name": "r²SCAN", "program": "The DFT code and BoltzTraP2 26.3.1", "known_error": "In our tests on 28 metals, its plasma frequencies missed the measured ones by 13% in the median and were mostly too high, most of all in the magnets Fe and FeSn, at 1.7 and 2.6 times the measured."}, "notes": ["BoltzTraP2 interpolated the bands from 408 irreducible k-points. The sums over the Fermi surface are at 300 K, without spin–orbit coupling. The plasma frequency is Drude's, unscreened. All electrons are taken to have one mean free path λ, which isn't calculated. Correlations that make electrons heavier are left out."], "values": {"plasma_frequency_eV": 3.69, "rms_fermi_velocity_1e5_m_per_s": 3.08, "resistivity_times_mean_free_path_1e-16_ohm_m2": 12.1, "lowest_plasma_frequency_eV": 2.95, "highest_plasma_frequency_eV": 4.82, "resistivity_times_mean_free_path_along_best_axis_1e-16_ohm_m2": 7.5, "resistivity_times_mean_free_path_along_worst_axis_1e-16_ohm_m2": 17.6}, "structure": {"cell": {"a": 3.674, "b": 4.767, "c": 9.017}, "sites": [["Hf", "2a", 0, 0, 0], ["Nb", "2a", 0, 0, 0.4718], ["Nb", "2b", 0, 0.5, 0.7465], ["In", "2b", 0, 0.5, 0.2334]], "relaxed_in": "r²SCAN", "starting_structure": "a calculated one from the Alexandria database"}, "ground_state": {"method": "r²SCAN", "program": "dft", "energy_above_hull_meV_per_atom": 88, "magnetic_order": "none"}, "notes_on_the_results": {"notes": ["The plasma frequency is 4.82 eV along a, 2.98 along c and 2.95 along b, with a root mean square of 3.69. On their own k-mesh, these sums have 1.09 states per eV and atom at the Fermi level.", "The resistivity times λ is 7.50 × 10⁻¹⁶ Ω m² along a, 17.2 along c and 17.6 along b, with a harmonic mean of 12.1."]}, "run_times": {"this_property": ["r²SCAN single point with band energies, 3 runs (4 atoms, 648 k-points): from 19 s (bands at 162 k-points) to 41 s (bands at 320 k-points) on 4 vCPUs (Intel Xeon), summing to 93 s.", "BoltzTraP2, band interpolation and Boltzmann transport, 2 runs (4 atoms, 4 bands): 5 s (408 irreducible k-points) and 6 s (162 irreducible k-points) on 4 vCPUs (AMD EPYC).", "Together these used 6.9 vCPU-minutes."]}}